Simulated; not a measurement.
{"formula": "GdYPBr2", "space_group": "P3m1", "property": "plasma frequency and Fermi velocity", "method": {"name": "r²SCAN+rVV10", "program": "The DFT code and BoltzTraP2 26.3.1", "known_error": "In our tests on 28 metals, its plasma frequencies missed the measured ones by 13% in the median and were mostly too high, most of all in the magnets Fe and FeSn, at 1.7 and 2.6 times the measured."}, "notes": ["BoltzTraP2 interpolated the bands from 6000 irreducible k-points. The sums over the Fermi surface are at 300 K, without spin–orbit coupling, averaged over magnetic domains. The plasma frequency is Drude's, unscreened. All electrons are taken to have one mean free path λ, which isn't calculated. Correlations that make electrons heavier are left out.", "These are the figures of the magnetic order that is given, and can change much with that order.", "The remaining notes are on the crystal's structure and ground state.", "Without a U, r²SCAN+rVV10 can turn an insulating oxide or halide with moments into a metal."], "caution": "The crystal's structure or ground state is in some doubt; see the notes after the results.", "values": {"plasma_frequency_eV": 2.71, "rms_fermi_velocity_1e5_m_per_s": 5.7, "resistivity_times_mean_free_path_1e-16_ohm_m2": 39.5, "lowest_plasma_frequency_eV": 0.48, "highest_plasma_frequency_eV": 3.3, "resistivity_times_mean_free_path_along_best_axis_1e-16_ohm_m2": 26.6, "resistivity_times_mean_free_path_along_worst_axis_1e-16_ohm_m2": null}, "structure": {"cell": {"a": 4.005, "c": 9.841}, "sites": [["Gd", "1a", 0, 0, 0], ["Y", "1b", "1/3", "2/3", 0.3117], ["P", "1c", "2/3", "1/3", 0.1582], ["Br", "1a", 0, 0, 0.4946], ["Br", "1b", "1/3", "2/3", 0.814]], "relaxed_in": "r²SCAN+rVV10", "starting_structure": "a calculated one from the Open Quantum Materials Database"}, "ground_state": {"method": "r²SCAN+rVV10", "program": "dft", "energy_above_hull_meV_per_atom": 0, "magnetic_order": "antiferromagnetic"}, "notes_on_the_results": {"notes": ["The plasma frequency is 3.30 eV in the ab plane and 0.48 along c, with a root mean square of 2.71. On their own k-mesh, these sums have 0.24 states per eV and atom at the Fermi level.", "The resistivity times λ is 26.6 × 10⁻¹⁶ Ω m² in the ab plane and 1100 along c, with a harmonic mean of 39.5. A product of over 999 isn't given as a value, since it is only rough, and the k-mesh's noise can make it far too low.", "The remaining notes are on the crystal's structure and ground state.", "The crystal's relaxation moved far from the starting structure.", "A non-collinear magnetic order, of which none was calculated, is likely to be lower.", "r²SCAN+rVV10 can choose the wrong magnetic order in a metal."]}, "run_times": {"this_property": ["r²SCAN+rVV10 single point with band energies, 23 runs (20 atoms, 144 k-points, spin-polarised): from 66 s (bands at 46 k-points) to 8.8 min (bands at 320 k-points) on 16 vCPUs, summing to 2.1 h.", "BoltzTraP2, band interpolation and Boltzmann transport, 5 runs (20 atoms, 8 bands): from 3 s (46 irreducible k-points) to 20 s (2,114 irreducible k-points) on 4 vCPUs (Intel Xeon), summing to 35 s.", "BoltzTraP2, band interpolation and Boltzmann transport (20 atoms, 8 bands, 6,000 irreducible k-points): 74 s on 32 vCPUs (AMD EPYC).", "Together these used 34 vCPU-hours."]}}